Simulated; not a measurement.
{"formula": "K2PuF7", "space_group": "C2/c", "property": "relaxed structure and formation energy", "method": {"name": "r²SCAN", "program": "dft", "known_error": "On compounds of Pa to Cm in our tests, with or without rVV10, it missed over 50 measured formation enthalpies by 0.07 to 0.08 eV per atom and 147 volumes by 2.2% on average."}, "notes": ["The values with spin–orbit coupling rest on a further run, with no atom moved and the spins started along c. All the others leave it out. With Pa to Cm we haven't tested the coupling's effect on the formation energy against measurement, and it can differ much between functionals and between programs.", "The hull is built from a list of measured and predicted phases of these elements, in the same method. Most of those were relaxed by a learned potential and then loosely by DFT, which in a few left the potential's cell as it was.", "In our tests the cohesive energies of Th to Cm missed by up to 1 eV per atom.", "The density takes Pu's mass number as 244.", "A label such as F1 counts that element's sites, in the structure's order.", "The formation energy is relative to bcc K, distorted δ-Pu (not its usual form, antiferromagnetic in r²SCAN, unlike the real metal) and F₂ molecules.", "Our list of phases has no other structure of this formula, so none was compared.", "A partly filled 5f shell has several states in r²SCAN, and a calculation can end in one that is up to 0.1 eV per atom above the lowest, with another gap and another ranking of the magnetic orders.", "The moments on plutonium are the spins alone, without the orbital moment, which opposes the spin and is usually as large or larger. The real moments on plutonium, and their order, may be quite different, or they may vanish.", "Plutonium has no stable isotope, so this crystal is radioactive.", "With spin–orbit coupling a gap in r²SCAN is usually too narrow, so it needn't be nearer the real one than the gap without.", "r²SCAN can choose the wrong magnetic order, or give one to a crystal that really has none."], "caution": "Some of these results are doubtful; see the notes after them.", "structure": {"cell": {"a": 13.678, "b": 6.65, "c": 8.054, "beta": 125.6}, "sites": [["K", "8f", 0.1768, 0.0134, 0.2462], ["Pu", "4e", 0, 0.5337, 0.25], ["F", "4e", 0, 0.8565, 0.25], ["F", "8f", 0.0779, 0.3682, 0.0686], ["F", "8f", 0.1132, 0.2824, 0.4326], ["F", "8f", 0.1778, 0.3827, 0.8583]], "relaxed_in": "r²SCAN", "before_relaxation": {"source": "a calculated one from the Alexandria database", "space_group": "C2/c", "cell": {"a": 13.95, "b": 6.818, "c": 8.415, "beta": 126.35}, "sites": [["K", "8f", 0.1792, 0.0251, 0.2608], ["Pu", "4e", 0, 0.5489, 0.25], ["F", "4e", 0, 0.866, 0.25], ["F", "8f", 0.0778, 0.3661, 0.055], ["F", "8f", 0.112, 0.2976, 0.4213], ["F", "8f", 0.1752, 0.3764, 0.8424]]}}, "values": {"formation_energy_eV_per_atom": -3.346, "energy_above_hull_meV_per_atom": 0, "cohesive_energy_eV_per_atom": 4.46, "band_gap_eV": 1.4, "gap_is_direct": false, "least_direct_gap_eV": 1.41, "density_g_per_cm3": 5.08, "volume_Å3_per_atom": 14.89, "magnetic_order": "ferromagnetic", "kind_of_order_is_decided_in_this_method": false, "net_moment_μB_per_formula_unit": 3.0, "formation_energy_with_spin_orbit_eV_per_atom": -3.379, "band_gap_with_spin_orbit_eV": 1.14, "dimensions_of_bonding": 3, "is_polar": false, "nearest_neighbours_Å": {"Pu–F": 2.13, "K–F": 2.65}, "neighbours": {"K": "10 F (9 at 2.65 to 2.93 and 1 at 3.36 Å) [2 more F at 3.79 to 3.84 Å]", "Pu": "9 F (7 at 2.13 to 2.23 and 2 at 2.51 Å)", "F1": "1 Pu at 2.15 Å and 4 K (2 at 2.65 and 2 at 3.36 Å)", "F2": "2 Pu at 2.23 and 2.51 Å and 2 K at 2.68 and 2.93 Å", "F3": "1 Pu at 2.17 Å and 3 K (1 at 2.78, 1 at 2.85 and 1 at 2.91 Å)", "F4": "1 Pu at 2.13 Å and 3 K (1 at 2.66, 1 at 2.74 and 1 at 2.78 Å)"}, "shortest_distances_of_other_pairs_Å": {"K–K": 3.86, "K–Pu": 3.9}, "lowest_mixture_of_other_formulas": [{"formula": "K3PuF8", "space_group": "I4/mmm", "share_of_atoms": 0.6, "formation_energy_eV_per_atom": -3.331, "structure_is_from": "OQMD"}, {"formula": "KPuF6", "space_group": "R-3m", "share_of_atoms": 0.4, "formation_energy_eV_per_atom": -3.362, "structure_is_from": "OQMD"}], "energy_above_that_mixture_meV_per_atom": -3}, "notes_on_the_results": {"notes": ["DFT reaches this structure both by itself and after a learned potential has taken the relaxation's first steps. No distortion of lower symmetry was looked for, except any that an order of spins or orbitals brings, so the crystal may be unstable against one.", "The lowest orders that were compared lie within 1 meV per magnetic atom of each other, so in this method the crystal would order only below about 10 K, if at all, unless other pairs of spins couple more strongly.", "Through its 9 F, Pu shares edges with 2 Pu. That count leaves out K.", "The relaxed crystal is itself among the listed phases, one from Alexandria.", "The magnetic order is undecided, since the lowest states are too close to rank with confidence.", "The band gap is indirect, from the zone-boundary point k = (0.5, 0.5, −0.5) to the zone-boundary point k = (1, 0, 0). Both edges of the gap belong to the majority spin. The least direct gap within one spin lies at a point near k = (0.67, 0, −0.33). r²SCAN puts the filled 5f levels of plutonium too high and the empty ones too low, so the real gap may be much wider than r²SCAN's, as it was by 1.5 to 2 eV in our tests of three dioxides. Here k is in the reciprocal axes of the conventional cell."]}, "run_times": {"relaxation_and_ground_state": ["The learned potential PET-OMat, first guess at the structure, which DFT may not use (20 atoms): 11 s on 4 vCPUs (AMD EPYC).", "r²SCAN single point, 21 runs (spin-polarised): from 31 s to 2.7 min (both of those: 40 atoms, 18 k-points, light settings) on 16 vCPUs (Intel Xeon), summing to 24 min.", "r²SCAN single point, 7 runs (20 atoms): from 76 s (24 k-points, spin-polarised, light settings) to 3.2 min (24 k-points, light settings) on 4 vCPUs (Intel Xeon), summing to 13 min.", "r²SCAN relaxation, 3 runs (20 atoms, spin-polarised): from 36 s (36 k-points, 2 steps) to 8.7 min (36 k-points, 20 steps) on 16 vCPUs (Intel Xeon), summing to 12 min.", "r²SCAN single point with band energies, 3 runs (20 atoms, spin-polarised): from 24 s (24 k-points, bands at 19 k-points) to 69 s (144 k-points, bands at 49 k-points) on 16 vCPUs (Intel Xeon), summing to 2.7 min.", "r²SCAN+SOC single point with band energies, 2 runs (20 atoms, 24 k-points): 61 s (bands at 19 k-points) and 9.9 min (with a search for the band edges over many further k-points) on 16 vCPUs.", "Together these used 14 vCPU-hours."]}}